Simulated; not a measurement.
{"formula": "ErYCu2O4", "space_group": "P-3m1", "property": "effective masses", "method": {"name": "r²SCAN without spin–orbit coupling or phonons, as the bare bands' conductivity masses, averaged over each edge's carriers at 300 K", "program": "Our DFT code and BoltzTraP2 26.3.1"}, "notes": ["A carrier's mass is the harmonic mean over directions.", "The distance to the next band is the least at one k-point, among the states within 0.1 eV of the edge.", "Real 4f levels, which are left out, can lie within the gap, and then take the place of a band edge.", "The remaining notes are on the crystal's structure and ground state.", "Er is calculated as trivalent, with its 4f electrons held in the core, so their moment and levels are left out. Its PAW file is pslibrary's, regenerated with an added f projector that was set by agreement with VASP.", "r²SCAN binds monovalent Cu in oxides too weakly against divalent Cu and the metal, by about 0.1 eV for each Cu atom in our test against measurement. So it makes Cu₂O unstable against CuO and Cu, though the real one is stable.", "r²SCAN puts Cu's and Ag's filled d levels too high, so such a compound's gap is typically 0.8 to 1.5 eV too narrow, and can close."], "caution": "Some of these results are doubtful; see the notes after them.", "values": {"electron_mass_mₑ": 0.81, "electron_masses_by_direction_mₑ": {"in the ab plane": 0.82, "along c": 0.81}, "electron_density_of_states_mass_mₑ": 2.1, "effective_density_of_conduction_states_at_300_K_per_cm3": 7.7e+19, "conduction_bottom_at": "M", "distance_to_the_next_conduction_band_eV": 0.48, "hole_mass_mₑ": 3.5, "hole_masses_by_direction_mₑ": {"in the ab plane": 2.6, "along c": 13}, "hole_density_of_states_mass_mₑ": 13, "effective_density_of_valence_states_at_300_K_per_cm3": 1.2e+21, "valence_top_at": "H", "distance_to_the_next_valence_band_eV": 0.0}, "structure": {"cell": {"a": 3.503, "c": 11.331}, "sites": [["Er", "1a", 0, 0, 0], ["Y", "1b", 0, 0, 0.5], ["Cu", "2d", "1/3", "2/3", 0.2486], ["O", "2d", "1/3", "2/3", 0.089], ["O", "2d", "1/3", "2/3", 0.4083]], "relaxed_in": "r²SCAN", "starting_structure": "a calculated one from the Open Quantum Materials Database"}, "ground_state": {"method": "r²SCAN", "program": "our DFT code", "energy_above_hull_meV_per_atom": 24, "magnetic_order_without_4f_moments": "none"}, "notes_on_the_results": {"notes": ["Two bands meet at the valence top, to within 5 meV."], "on_the_method": {"known_error": "We have no test on bands as narrow as its holes', whose masses depend strongly on the functional, and whose real carriers often hop as small polarons."}}, "run_times": {"this_property": ["Our DFT code, r²SCAN single point with band energies, 2 runs (8 atoms, 98 k-points): 7 s (bands at 1 k-point) and 9 s (bands at 69 k-points) on 4 vCPUs (Intel Xeon).", "Our DFT code, r²SCAN single point with band energies, 4 runs (8 atoms, 98 k-points): from 7 s (bands at 252 k-points) to 13 s (bands at 292 k-points) on 16 vCPUs (Intel Xeon), summing to 39 s.", "BoltzTraP2, band interpolation and Boltzmann transport (8 atoms, 6 bands, 573 irreducible k-points): 13 s on 4 vCPUs (AMD EPYC).", "Together these used 12 vCPU-minutes."]}}